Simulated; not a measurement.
{"series": "Core levels after adsorption of SiMe3(NHSiMe3) on the bare (110) faces of zinc-blende semiconductors", "what_changes": "the compound", "about": "These values are gathered from the members' own records, and the series may have further members that aren't given here. A pair of members is compared in the methods that have both. The methods disagree on it if two put it in opposite orders, each by more than any stated margin, and it's otherwise too close to tell if one is within that margin. Signs are counted likewise. A percentage is null where the mean size is within the margin. Agreement between methods doesn't show that they're right.", "quantities": [{"quantity": "Si 2p3/2 binding energy from the clean face's vacuum level, in eV", "methods_and_checks": ["Plane-wave PAW DFT in VASP 6.6.1, as the difference of total energies with and without a core hole, corrected on a surface for the hole's periodic images. Each functional takes the same structure, which r²SCAN+rVV10 in our DFT code relaxed, mostly from a learned potential's proposal. Each element's binding energies are tied to one measured line, so the functionals' agreement on their size shows little, and it's their changes between members that test them. The runs have a frozen core, and on our test molecules r²SCAN's 2p shifts of Al, Si, P and S were on average 6 to 7% larger than all-electron PySCF's, by up to 0.6 eV, and some metals' were off by as large a share or more. A small shift whose initial- and final-state parts nearly cancel can be off by a larger one. A member with unlike atoms of an element gives the sort that its note names. Unless the quantity names an element, that atom can be of another element from one member to the next, as the one that binds comes first. Outside metals each face has its own zero, its vacuum level, so a change of binding energy between faces includes that of their potentials, and spectra wouldn't show it as it stands. Members can differ in their site and coverage, and their own records have the known errors."], "members": [{"member": "bare GaAs(110)", "note": "2p3/2 of Si in SiMe3(NHSiMe3), bonded to N and 3 C; its sort is unchecked against measurements", "r²SCAN": 106.2, "HSE06": 106.19, "PBEsol": 106.11}, {"member": "bare InP(110)", "note": "2p3/2 of Si in SiMe3(NHSiMe3), bonded to N and 3 C; its sort is unchecked against measurements", "r²SCAN": 106.1, "HSE06": 106.08, "PBEsol": 106.01}], "agreement": {"margin": 0.1, "all methods": {"on_each_member's_sign": {"agree": 2, "disagree": 0}, "on_each_pair's_order": {"agree": 0, "disagree": 0, "too_close_to_tell": 1}}, "HSE06 against r²SCAN": {"on_each_member's_sign": {"agree": 2, "disagree": 0}, "on_each_pair's_order": {"agree": 0, "disagree": 0, "too_close_to_tell": 1}, "mean_difference": -0.015, "mean_absolute_difference_as_percent_of_the_mean_size": 0.0, "mean_absolute_difference_in_changes_between_members_as_percent_of_their_mean_size": 10.0}, "PBEsol against r²SCAN": {"on_each_member's_sign": {"agree": 2, "disagree": 0}, "on_each_pair's_order": {"agree": 0, "disagree": 0, "too_close_to_tell": 1}, "mean_difference": -0.09, "mean_absolute_difference_as_percent_of_the_mean_size": 0.1, "mean_absolute_difference_in_changes_between_members_as_percent_of_their_mean_size": 0.0}}}, {"quantity": "shift from free SiMe3(NHSiMe3)'s Si bonded to N and 3 C, in eV", "methods_and_checks": ["Plane-wave PAW DFT in VASP 6.6.1, as the difference of total energies with and without a core hole, corrected on a surface for the hole's periodic images. Each functional takes the same structure, which r²SCAN+rVV10 in our DFT code relaxed, mostly from a learned potential's proposal. Each element's binding energies are tied to one measured line, so the functionals' agreement on their size shows little, and it's their changes between members that test them. The runs have a frozen core, and on our test molecules r²SCAN's 2p shifts of Al, Si, P and S were on average 6 to 7% larger than all-electron PySCF's, by up to 0.6 eV, and some metals' were off by as large a share or more. A small shift whose initial- and final-state parts nearly cancel can be off by a larger one. A member with unlike atoms of an element gives the sort that its note names. Unless the quantity names an element, that atom can be of another element from one member to the next, as the one that binds comes first. Outside metals each face has its own zero, its vacuum level, so a change of binding energy between faces includes that of their potentials, and spectra wouldn't show it as it stands. Members can differ in their site and coverage, and their own records have the known errors."], "members": [{"member": "bare GaAs(110)", "note": "2p3/2 of Si in SiMe3(NHSiMe3), bonded to N and 3 C; counted from free SiMe3(NHSiMe3)'s Si bonded to N and 3 C; its sort is unchecked against measurements", "r²SCAN": 0.3, "HSE06": 0.28, "PBEsol": 0.22}, {"member": "bare InP(110)", "note": "2p3/2 of Si in SiMe3(NHSiMe3), bonded to N and 3 C; counted from free SiMe3(NHSiMe3)'s Si bonded to N and 3 C; its sort is unchecked against measurements", "r²SCAN": 0.2, "HSE06": 0.17, "PBEsol": 0.13}], "agreement": {"margin": 0.1, "all methods": {"on_each_member's_sign": {"agree": 2, "disagree": 0}, "on_each_pair's_order": {"agree": 0, "disagree": 0, "too_close_to_tell": 1}}, "HSE06 against r²SCAN": {"on_each_member's_sign": {"agree": 2, "disagree": 0}, "on_each_pair's_order": {"agree": 0, "disagree": 0, "too_close_to_tell": 1}, "mean_difference": -0.025, "mean_absolute_difference_as_percent_of_the_mean_size": 10.0, "mean_absolute_difference_in_changes_between_members_as_percent_of_their_mean_size": null}, "PBEsol against r²SCAN": {"on_each_member's_sign": {"agree": 2, "disagree": 0}, "on_each_pair's_order": {"agree": 0, "disagree": 0, "too_close_to_tell": 1}, "mean_difference": -0.075, "mean_absolute_difference_as_percent_of_the_mean_size": 30.0, "mean_absolute_difference_in_changes_between_members_as_percent_of_their_mean_size": null}}}, {"quantity": "N 1s binding energy from the clean face's vacuum level, in eV", "methods_and_checks": ["Plane-wave PAW DFT in VASP 6.6.1, as the difference of total energies with and without a core hole, corrected on a surface for the hole's periodic images. Each functional takes the same structure, which r²SCAN+rVV10 in our DFT code relaxed, mostly from a learned potential's proposal. Each element's binding energies are tied to one measured line, so the functionals' agreement on their size shows little, and it's their changes between members that test them. The runs have a frozen core, and on our test molecules r²SCAN's 2p shifts of Al, Si, P and S were on average 6 to 7% larger than all-electron PySCF's, by up to 0.6 eV, and some metals' were off by as large a share or more. A small shift whose initial- and final-state parts nearly cancel can be off by a larger one. A member with unlike atoms of an element gives the sort that its note names. Unless the quantity names an element, that atom can be of another element from one member to the next, as the one that binds comes first. Outside metals each face has its own zero, its vacuum level, so a change of binding energy between faces includes that of their potentials, and spectra wouldn't show it as it stands. Members can differ in their site and coverage, and their own records have the known errors."], "members": [{"member": "bare GaAs(110)", "note": "1s of N in SiMe3(NHSiMe3), bonded to H and 2 Si, and to Ga of the surface; its sort is unchecked against measurements", "r²SCAN": 403.69, "HSE06": 403.7, "PBEsol": 403.67}, {"member": "bare InP(110)", "note": "1s of N in SiMe3(NHSiMe3), bonded to H and 2 Si, and to In of the surface; its sort is unchecked against measurements", "r²SCAN": 403.51, "HSE06": 403.53, "PBEsol": 403.5}], "agreement": {"margin": 0.1, "all methods": {"on_each_member's_sign": {"agree": 2, "disagree": 0}, "on_each_pair's_order": {"agree": 1, "disagree": 0}}, "HSE06 against r²SCAN": {"on_each_member's_sign": {"agree": 2, "disagree": 0}, "on_each_pair's_order": {"agree": 1, "disagree": 0}, "mean_difference": 0.015, "mean_absolute_difference_as_percent_of_the_mean_size": 0.0, "mean_absolute_difference_in_changes_between_members_as_percent_of_their_mean_size": 5.6}, "PBEsol against r²SCAN": {"on_each_member's_sign": {"agree": 2, "disagree": 0}, "on_each_pair's_order": {"agree": 1, "disagree": 0}, "mean_difference": -0.015, "mean_absolute_difference_as_percent_of_the_mean_size": 0.0, "mean_absolute_difference_in_changes_between_members_as_percent_of_their_mean_size": 5.6}}}, {"quantity": "shift from free SiMe3(NHSiMe3)'s N bonded to H and 2 Si, in eV", "methods_and_checks": ["Plane-wave PAW DFT in VASP 6.6.1, as the difference of total energies with and without a core hole, corrected on a surface for the hole's periodic images. Each functional takes the same structure, which r²SCAN+rVV10 in our DFT code relaxed, mostly from a learned potential's proposal. Each element's binding energies are tied to one measured line, so the functionals' agreement on their size shows little, and it's their changes between members that test them. The runs have a frozen core, and on our test molecules r²SCAN's 2p shifts of Al, Si, P and S were on average 6 to 7% larger than all-electron PySCF's, by up to 0.6 eV, and some metals' were off by as large a share or more. A small shift whose initial- and final-state parts nearly cancel can be off by a larger one. A member with unlike atoms of an element gives the sort that its note names. Unless the quantity names an element, that atom can be of another element from one member to the next, as the one that binds comes first. Outside metals each face has its own zero, its vacuum level, so a change of binding energy between faces includes that of their potentials, and spectra wouldn't show it as it stands. Members can differ in their site and coverage, and their own records have the known errors."], "members": [{"member": "bare GaAs(110)", "note": "1s of N in SiMe3(NHSiMe3), bonded to H and 2 Si, and to Ga of the surface; counted from free SiMe3(NHSiMe3)'s N bonded to H and 2 Si; its sort is unchecked against measurements", "r²SCAN": 0.58, "HSE06": 0.58, "PBEsol": 0.48}, {"member": "bare InP(110)", "note": "1s of N in SiMe3(NHSiMe3), bonded to H and 2 Si, and to In of the surface; counted from free SiMe3(NHSiMe3)'s N bonded to H and 2 Si; its sort is unchecked against measurements", "r²SCAN": 0.4, "HSE06": 0.42, "PBEsol": 0.31}], "agreement": {"margin": 0.1, "all methods": {"on_each_member's_sign": {"agree": 2, "disagree": 0}, "on_each_pair's_order": {"agree": 1, "disagree": 0}}, "HSE06 against r²SCAN": {"on_each_member's_sign": {"agree": 2, "disagree": 0}, "on_each_pair's_order": {"agree": 1, "disagree": 0}, "mean_difference": 0.01, "mean_absolute_difference_as_percent_of_the_mean_size": 2.0, "mean_absolute_difference_in_changes_between_members_as_percent_of_their_mean_size": 11.1}, "PBEsol against r²SCAN": {"on_each_member's_sign": {"agree": 2, "disagree": 0}, "on_each_pair's_order": {"agree": 1, "disagree": 0}, "mean_difference": -0.095, "mean_absolute_difference_as_percent_of_the_mean_size": 19.4, "mean_absolute_difference_in_changes_between_members_as_percent_of_their_mean_size": 5.6}}}, {"quantity": "C 1s binding energy from the clean face's vacuum level, in eV", "methods_and_checks": ["Plane-wave PAW DFT in VASP 6.6.1, as the difference of total energies with and without a core hole, corrected on a surface for the hole's periodic images. Each functional takes the same structure, which r²SCAN+rVV10 in our DFT code relaxed, mostly from a learned potential's proposal. Each element's binding energies are tied to one measured line, so the functionals' agreement on their size shows little, and it's their changes between members that test them. The runs have a frozen core, and on our test molecules r²SCAN's 2p shifts of Al, Si, P and S were on average 6 to 7% larger than all-electron PySCF's, by up to 0.6 eV, and some metals' were off by as large a share or more. A small shift whose initial- and final-state parts nearly cancel can be off by a larger one. A member with unlike atoms of an element gives the sort that its note names. Unless the quantity names an element, that atom can be of another element from one member to the next, as the one that binds comes first. Outside metals each face has its own zero, its vacuum level, so a change of binding energy between faces includes that of their potentials, and spectra wouldn't show it as it stands. Members can differ in their site and coverage, and their own records have the known errors."], "members": [{"member": "bare GaAs(110)", "note": "1s of C in SiMe3(NHSiMe3), bonded to 3 H and Si; its sort is unchecked against measurements", "r²SCAN": 289.66, "HSE06": 289.65, "PBEsol": 289.64}, {"member": "bare InP(110)", "note": "1s of C in SiMe3(NHSiMe3), bonded to 3 H and Si; its sort is unchecked against measurements", "r²SCAN": 289.64, "HSE06": 289.62, "PBEsol": 289.62}], "agreement": {"margin": 0.1, "all methods": {"on_each_member's_sign": {"agree": 2, "disagree": 0}, "on_each_pair's_order": {"agree": 0, "disagree": 0, "too_close_to_tell": 1}}, "HSE06 against r²SCAN": {"on_each_member's_sign": {"agree": 2, "disagree": 0}, "on_each_pair's_order": {"agree": 0, "disagree": 0, "too_close_to_tell": 1}, "mean_difference": -0.015, "mean_absolute_difference_as_percent_of_the_mean_size": 0.0, "mean_absolute_difference_in_changes_between_members_as_percent_of_their_mean_size": null}, "PBEsol against r²SCAN": {"on_each_member's_sign": {"agree": 2, "disagree": 0}, "on_each_pair's_order": {"agree": 0, "disagree": 0, "too_close_to_tell": 1}, "mean_difference": -0.02, "mean_absolute_difference_as_percent_of_the_mean_size": 0.0, "mean_absolute_difference_in_changes_between_members_as_percent_of_their_mean_size": null}}}, {"quantity": "shift from free SiMe3(NHSiMe3)'s C bonded to 3 H and Si, in eV", "methods_and_checks": ["Plane-wave PAW DFT in VASP 6.6.1, as the difference of total energies with and without a core hole, corrected on a surface for the hole's periodic images. Each functional takes the same structure, which r²SCAN+rVV10 in our DFT code relaxed, mostly from a learned potential's proposal. Each element's binding energies are tied to one measured line, so the functionals' agreement on their size shows little, and it's their changes between members that test them. The runs have a frozen core, and on our test molecules r²SCAN's 2p shifts of Al, Si, P and S were on average 6 to 7% larger than all-electron PySCF's, by up to 0.6 eV, and some metals' were off by as large a share or more. A small shift whose initial- and final-state parts nearly cancel can be off by a larger one. A member with unlike atoms of an element gives the sort that its note names. Unless the quantity names an element, that atom can be of another element from one member to the next, as the one that binds comes first. Outside metals each face has its own zero, its vacuum level, so a change of binding energy between faces includes that of their potentials, and spectra wouldn't show it as it stands. Members can differ in their site and coverage, and their own records have the known errors."], "members": [{"member": "bare GaAs(110)", "note": "1s of C in SiMe3(NHSiMe3), bonded to 3 H and Si; counted from free SiMe3(NHSiMe3)'s C bonded to 3 H and Si; its sort is unchecked against measurements", "r²SCAN": 0.07, "HSE06": 0.04, "PBEsol": 0.0}, {"member": "bare InP(110)", "note": "1s of C in SiMe3(NHSiMe3), bonded to 3 H and Si; counted from free SiMe3(NHSiMe3)'s C bonded to 3 H and Si; its sort is unchecked against measurements", "r²SCAN": 0.05, "HSE06": 0.02, "PBEsol": -0.01}], "agreement": {"margin": 0.1, "all methods": {"on_each_member's_sign": {"agree": 0, "disagree": 0, "too_close_to_tell": 2}, "on_each_pair's_order": {"agree": 0, "disagree": 0, "too_close_to_tell": 1}}, "HSE06 against r²SCAN": {"on_each_member's_sign": {"agree": 0, "disagree": 0, "too_close_to_tell": 2}, "on_each_pair's_order": {"agree": 0, "disagree": 0, "too_close_to_tell": 1}, "mean_difference": -0.03, "mean_absolute_difference_as_percent_of_the_mean_size": null, "mean_absolute_difference_in_changes_between_members_as_percent_of_their_mean_size": null}, "PBEsol against r²SCAN": {"on_each_member's_sign": {"agree": 0, "disagree": 0, "too_close_to_tell": 2}, "on_each_pair's_order": {"agree": 0, "disagree": 0, "too_close_to_tell": 1}, "mean_difference": -0.065, "mean_absolute_difference_as_percent_of_the_mean_size": null, "mean_absolute_difference_in_changes_between_members_as_percent_of_their_mean_size": null}}}, {"quantity": "shift from the substrate's own line, of a surface atom that the species has changed, in eV", "methods_and_checks": ["Plane-wave PAW DFT in VASP 6.6.1, as the difference of total energies with and without a core hole, corrected on a surface for the hole's periodic images. Each functional takes the same structure, which r²SCAN+rVV10 in our DFT code relaxed, mostly from a learned potential's proposal. Each element's binding energies are tied to one measured line, so the functionals' agreement on their size shows little, and it's their changes between members that test them. The runs have a frozen core, and on our test molecules r²SCAN's 2p shifts of Al, Si, P and S were on average 6 to 7% larger than all-electron PySCF's, by up to 0.6 eV, and some metals' were off by as large a share or more. A small shift whose initial- and final-state parts nearly cancel can be off by a larger one. A member with unlike atoms of an element gives the sort that its note names. Unless the quantity names an element, that atom can be of another element from one member to the next, as the one that binds comes first. Outside metals each face has its own zero, its vacuum level, so a change of binding energy between faces includes that of their potentials, and spectra wouldn't show it as it stands. Members can differ in their site and coverage, and their own records have the known errors."], "members": [{"member": "bare GaAs(110)", "note": "2p3/2 of surface Ga bonded to 3 As, and to N of the species; its sort is unchecked against measurements", "r²SCAN": 0.19, "HSE06": 0.21, "PBEsol": 0.16}, {"member": "bare InP(110)", "note": "3d5/2 of surface In bonded to 3 P, and to N of the species; its sort is unchecked against measurements", "r²SCAN": 0.14, "HSE06": 0.16, "PBEsol": 0.11}], "agreement": {"margin": 0.1, "all methods": {"on_each_member's_sign": {"agree": 2, "disagree": 0}, "on_each_pair's_order": {"agree": 0, "disagree": 0, "too_close_to_tell": 1}}, "HSE06 against r²SCAN": {"on_each_member's_sign": {"agree": 2, "disagree": 0}, "on_each_pair's_order": {"agree": 0, "disagree": 0, "too_close_to_tell": 1}, "mean_difference": 0.02, "mean_absolute_difference_as_percent_of_the_mean_size": 12.1, "mean_absolute_difference_in_changes_between_members_as_percent_of_their_mean_size": null}, "PBEsol against r²SCAN": {"on_each_member's_sign": {"agree": 2, "disagree": 0}, "on_each_pair's_order": {"agree": 0, "disagree": 0, "too_close_to_tell": 1}, "mean_difference": -0.03, "mean_absolute_difference_as_percent_of_the_mean_size": 18.2, "mean_absolute_difference_in_changes_between_members_as_percent_of_their_mean_size": null}}}]}